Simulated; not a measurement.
{"formula": "Y2NiRhAl4", "space_group": "Amm2", "property": "optical response and colour of a metal", "method": {"name": "r²SCAN", "program": "dft", "known_error": "In our tests on 21 metals, its reflectance near 633 nm missed the measured one by 4 percentage points in the median, but by 19 to 28 in copper, TiN and AuAl₂, and in an earlier test by 38 in VN."}, "notes": ["The spectrum is that of independent particles, without local fields or spin–orbit coupling. The free electrons' damping isn't calculated, but taken as 0.1 eV. The transitions between bands are smeared by 0.1 eV, and their lifetimes, which would smooth peaks and dips, are left out.", "A reflectance is a flat surface's at normal incidence, and the colour is that of its mirror reflection in daylight. They and ε are means over polarisations. The film is free-standing and has that mean ε, and the sunlight is AM1.5G. The sphere is far smaller than the wavelength, and a value for a range is a mean over photon energy.", "The lowest plasmon is taken as the first energy at which ε₁ rises through zero with an ε₂ under 2, or under 5 if that zero is sharp. The strongest peak of energy loss can lie far higher. Over 8 eV ε₁ often grazes zero, so the plasmon can be many eV wide, and another zero could have counted. Its energy hasn't been tested against measurement."], "structure": {"cell": {"a": 6.993, "b": 4.093, "c": 10.234}, "sites": [["Y", "2a", 0, 0, 0], ["Y", "2b", 0.5, 0, 0.1218], ["Ni", "2a", 0, 0, 0.2754], ["Rh", "2b", 0.5, 0, 0.8463], ["Al", "4c", 0.1884, 0, 0.7186], ["Al", "4c", 0.298, 0, 0.3996]], "relaxed_in": "r²SCAN", "starting_structure": "a calculated one from the Open Quantum Materials Database"}, "values": {"unscreened_plasma_energy_of_free_electrons_eV": 3.78, "least_unscreened_plasma_energy_over_polarisations_eV": 2.96, "polarisation_of_plasmon_and_onset": "along b", "lowest_plasmon_eV": 14.88, "interband_onset_eV": null, "reflectance_percent": {"450 nm": 52, "550 nm": 52, "633 nm": 53, "650 nm": 54}, "permittivity_at_633_nm": {"ε1": -1.3, "ε2": 17}, "interband_ε2": {"0.5 eV": 68, "0.75 eV": 32, "1 eV": 23, "1.25 eV": 23, "1.5 eV": 25, "2 eV": 17, "3 eV": 10, "5 eV": 8.2}, "plasmonic_quality_−ε1/ε2_at_633_nm": 0.08, "colour_CIELAB": {"L*": 77, "a*": 1, "b*": 0, "C*": 1}, "sunlight_absorbed_by_an_opaque_piece_percent": 43, "daylight_through_a_10_nm_film_percent": 27, "width_of_hyperbolic_range_eV": 0.0, "absorption_of_a_small_sphere_in_water_um2_per_um3": {"400 to 700 nm": 18, "700 to 1350 nm": 5.8}, "mean_interband_ε2_from_800_to_2500_nm": 30}, "ground_state": {"method": "r²SCAN", "program": "dft", "energy_above_hull_meV_per_atom": 7, "magnetic_order": "none"}, "notes_on_the_results": {"notes": ["The free electrons' plasma energy is 3.78 eV (3.0 along a, 4.6 along b and 3.6 along c). The plasmon is given for light polarised along b, where the crystal conducts best. That polarisation's ε₁ first rises through zero at 3.11 eV, but with an ε₂ of 7.7 that is too damped to count as a plasmon. The lowest zero that is sharp, or has little loss, is the plasmon at 14.88 eV.", "For light polarised along b, the ε₂ of the transitions between bands is already over 1 at 0.3 eV, the lowest energy that is looked at, so no onset is given. A clear window, in which it stays under 1 just above the plasmon, is looked for only where the plasmon lies under 5 eV.", "At 633 nm, by axis, ε is −1.5 + 17i along a, −4.8 + 16i along b and 2.3 + 18i along c. Depending on the polarisation, it reflects 53% along a, 57% along b and 50% along c, a contrast of 7 points.", "The absorption of a small sphere of it in water has no strong, clear peak between 0.5 and 5 eV, but rises to 58 μm² per μm³ by 5 eV. The sphere's plasmon needs ε₁ near −3.5 and a small ε₂.", "From 1.02 eV to 2.76 eV, ε₁ is negative for one polarisation and positive for another, and that is the widest of several such stretches. But to count as hyperbolic it has to be larger in size than ε₂ in both, and no such range is 0.05 eV wide. Within that stretch it comes nearest at 1.44 eV, where ε is 4.3 + 26i along a, −7.5 + 26i along b and 6.3 + 23i along c."]}, "run_times": {"this_property": ["r²SCAN single point with independent-particle optics (8 atoms, 480 k-points, 240-point k-mesh for the optics, 100 bands, k·p interpolation between the k-points): 87 s on 4 vCPUs (AMD EPYC)."]}}